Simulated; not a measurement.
{"subject": "A step of wet etching: the Ga–As bond of Ga(OH)₂(H₂O)–AsH₂, attacked in water by H₃PO₄, with 2 further water molecules", "context": "The cluster is a free molecule that stands for one site of GaAs, with no lattice to hold it. A metal starts with at most four neighbours here, fewer than it has in many solids, and so may react far more easily than its film. Its levels include its uptake of water, which is taken to be fast, so they aren't like for like with a nonmetal's. It can take up only the case's own few waters, which it shares with any second metal, so it may still have too few. The etchant is met in hot phosphoric acid. Clusters and etchants are crossed systematically, so this needn't be a workable etch, and one step's rate isn't a film's etch rate.", "cluster_smiles": "[OH][Ga:1]([OH])(<-[OH2])[AsH2:2]", "etchant_smiles": "[OH:3]P(O)(O)=O", "numbered_atoms": "1 is the centre, 2 leaves it, and 3 or an atom like it attacks. Protons on N, O, S and halogens are free to move, so the names are of the starting forms.", "total_charge": 0, "method": {"search": "A learned potential (OrbMol-v2), with a correction for the solvent that we fitted to DFT, searched at random for the complexes, intermediates and saddles, with protons passing directly or by way of the other molecules. It kept only paths on which the named etchant breaks the named bond, though a water may bind the centre too, and which leave the cluster's other bonds whole. So an attack by another of the molecules, on another bond or on a capping group may be faster. Most of that search ran on a quicker network that we taught to copy the potential, which then refined the lowest. A second search tried more of the waters on each metal, and other ways of sharing them and their protons, at the minima and saddles of the likelier paths, and a third did so again at those that then seemed to decide the barrier. DFT converged those that seemed clearly lower, and ωB97M-V chose among them. B3LYP-D4 binds each of a metal's ligands about 10 kJ/mol more weakly than ωB97M-V. That, and its liking for H₃O⁺, were then allowed for in choosing those forms, the paths and the side wells. All structures are closed shells, so no path by way of radicals, or of the solid's own electrons and holes, was searched.", "structures_and_vibrations": "B3LYP-D4 in PySCF, in a C-PCM continuum of water with SMD's radii (but at least 2 Å for metals), then converged the lowest candidates, followed each saddle downhill to both its ends by relaxations in short steps, and gave the vibrations, by differences of its forces. Its basis is def2-SVP on H to F, and def2-TZVP on heavier atoms without the main groups' f functions, with diffuse functions on N, chalcogens and halogens. Every structure, vibration and energy here is from DFT or beyond. ", "energies": "Final energies are single points by PySCF, in the def2-TZVPD basis with density fitting, in SMD's continuum of water at 25 °C, with SMD18's radii for Br and I and at least 2 Å for each metal. Elements past Kr have def2's scalar-relativistic core potentials, and there is no other relativity, no spin–orbit coupling and no counterpoise correction. The second continuum is C-PCM, with 1.2 times the van der Waals radii (1.32 Å for H, and at least 2.4 Å for metals) and no surface tensions. The values in a vacuum are on the same structures. There most ions with two or more negative charges don't bind their last electrons, which only the basis holds in. CCSD(T) is a composite estimate of its basis limit in a vacuum, with ωB97M-V's solvation energy added: Hartree–Fock in quadruple zeta, MP2's correlation extrapolated from triple and quadruple zeta (both by PySCF), and Psi4's DLPNO-CCSD(T) less its local MP2 in triple zeta, with its normal cut-offs, but for a tight one on pairs and looser ones on triples. The bases are jun-cc-pV(n+d)Z for H, B to F and Al to Cl, cc-pwCVnZ for the d block, and aug-cc-pwCVnZ less its highest diffuse shell for the heavier p block, with core potentials from Cu on. The d block's outer cores and the heavier p block's d shells are correlated, and other cores are frozen. On 14 small reactions of ours, the local approximation was 0.014 eV (0.6% of their mean size) from canonical CCSD(T) on average, and at most 0.04 eV (3%), and bound every complex a little too weakly.", "charges_and_bond_orders": "Charges, Wiberg's bond orders (both in intrinsic atomic orbitals) and frontier levels are ωB97M-V's in SMD. Atoms are numbered by their lines in that point's own structure, and angles are in degrees.", "free_energies": "A free energy adds to each method's energy the zero-point and thermal terms of a rigid rotor and harmonic oscillator, with Grimme's free-rotor entropy for soft modes, at 1 mol/L. Each state is the lowest arrangement that was found for it, with no symmetry number or entropy of conformers, so values are for one bond. Changes of conformer and of hydrogen bonds, the moves of protons away from an intermediate's centre or within the reactants' and products' complexes, and a metal's uptake of water are all taken to be fast.", "barriers_and_rates": "The barrier is the largest rise in free energy along the path, from the separate reactants, their complex, or any intermediate that is reached before that rise's top. B3LYP-D4, with estimated thermal terms, judges which minima off the path are so reached. But where such a minimum seemed deep enough to raise the barrier, and its way in lay within about 30 kJ/mol of that top, ωB97M-V at 25 °C settles it for all methods. Every method's barrier is along the path that is lowest by ωB97M-V, which needn't be its own lowest. Rates are Eyring's, with no tunnelling or recrossing. The continuum is that of pure water at 25 °C at every temperature, which is a rough stand-in for a hot or concentrated bath, and its own entropy is counted in the energy. Bringing molecules together costs a gas's entropy here, so a barrier from the separate reactants probably grows too fast with temperature, by roughly 15 kJ/mol in 100 K, and these rates give no reliable activation energy."}, "known_errors": "These calculations missed their check against measurements, in every method. On 31 measured rates of molecules in water, ωB97M-V's barriers are 13 kJ/mol (17%) off on average, which is over a hundredfold in rate. It orders 49 of 53 clearly different pairs of molecules' rates rightly, but its differences are about as far off as the measured ones are large. Against 19 etch rates of Si, Ge and their compounds, each taken as one site's barrier, it's 27 kJ/mol (30%) off, and orders only 16 of 21 clear pairs rightly, so it doesn't predict selectivities. Its 22 activation energies are 30 kJ/mol (51%) too low on average. No molecule tested an oxidation, fluoride's attack on Si, or any bond of Si or Ge but Si–O, and nothing tested HfO₂, ZrO₂, a low-k film or any III–V compound but AlN. For metals, ωB97M-V's barriers are 15 kJ/mol (29%) too low on average for eight exchanges on dissolved Al and Ga. Against nine etch rates of metals' oxides they are 44 (54%) too low, and order only 8 of 14 clear pairs rightly. In our own tests, three new searches in place of the one, with an earlier and less thorough way of following them up, moved 102 barriers by 4 kJ/mol (6%) on average, 13 of them by over 10, and by at most 26. Converging and vibrating the structures again in a triple-zeta basis on every atom moved 21 smaller cases' barriers by 1.2 kJ/mol (1.4%) on average, and by at most 4. The forces leave out the grid's response. Adding it, on a finer grid, moved 34 structures' free energies by 0.3 kJ/mol on average (0.4% of a typical barrier), and by at most 3.", "separate_reactants": {"about": "The zero of every level is the cluster alone at 1 mol/L, and the etchant together with its waters at 1 mol/L, each in the continuum. Its metal has taken up no more water there, so the other levels include any that it then binds. The etchant's waters are arranged as in a further search, for forms with fewer hydrogen bonds, whose softer vibrations lower the free energy. ", "cluster": {"centre": "Ga2", "centre's_charge": 1.08, "centre's_neighbours": [{"atoms": "Ga2–As5", "group": "AsH₂, which leaves", "length_ang": 2.428, "bond_order": 0.95, "charge": -0.14}, {"atoms": "Ga2–O1", "group": "OH", "length_ang": 1.856, "bond_order": 0.68, "charge": -0.94, "hydrogen_bonds_accepted": 0, "angle_from_the_leaving_atom": 122}, {"atoms": "Ga2–O3", "group": "OH₂", "length_ang": 2.097, "bond_order": 0.33, "charge": -0.68, "hydrogen_bonds_accepted": 0, "angle_from_the_leaving_atom": 106}, {"atoms": "Ga2–O4", "group": "OH", "length_ang": 1.854, "bond_order": 0.68, "charge": -0.94, "hydrogen_bonds_accepted": 0, "angle_from_the_leaving_atom": 123}], "highest_filled_eV": -8.891, "lowest_empty_eV": 0.555}, "etchant_with_its_waters": {"molecules": "H₃PO₄ + 2 H₂O", "highest_filled_eV": -11.094}}, "mechanism": "binding first: the metal takes a new group, beside its waters or in place of one, and the bond breaks afterwards", "lowest_path_found": [{"point": "the reactants' complex", "molecules": "AsGaH₇O₃⁺ + H₂PO₄⁻ + 2 H₂O", "free_energy_at_25_C_kJ_per_mol": {"ωB97M-V": -17.1, "PBE0-D3(BJ)": -29.4, "r²SCAN-D4": -30.9, "LC-ωPBE-D3(BJ)": -18.5, "ωB97M-V in C-PCM": -14.9}, "energy_without_thermal_terms_by_ωB97M-V_kJ_per_mol": -100.6, "centre": "Ga2", "centre's_charge": 1.09, "centre's_neighbours": [{"atoms": "Ga2–As5", "group": "AsH₂, which leaves", "length_ang": 2.411, "bond_order": 1.02, "charge": -0.07}, {"atoms": "Ga2–O1", "group": "OH₂", "length_ang": 1.985, "bond_order": 0.43, "charge": -0.7, "hydrogen_bonds_accepted": 0, "angle_from_the_leaving_atom": 111}, {"atoms": "Ga2–O3", "group": "OH", "length_ang": 1.863, "bond_order": 0.64, "charge": -0.86, "hydrogen_bonds_accepted": 1, "angle_from_the_leaving_atom": 129}, {"atoms": "Ga2–O4", "group": "OH₂", "length_ang": 1.952, "bond_order": 0.47, "charge": -0.72, "hydrogen_bonds_accepted": 0, "angle_from_the_leaving_atom": 115}]}, {"point": "saddle 1", "what": "Between the two ends of its descents, Ga2–O10 forms.", "unstable_mode_per_cm": "68i", "that_mode_mostly_changes": ["Ga2–O10"], "free_energy_at_25_C_kJ_per_mol": {"ωB97M-V": 15.0, "PBE0-D3(BJ)": 11.4, "r²SCAN-D4": 6.6, "LC-ωPBE-D3(BJ)": 20.7, "ωB97M-V in C-PCM": 14.9}, "energy_without_thermal_terms_by_ωB97M-V_kJ_per_mol": -74.6, "centre": "Ga2", "centre's_charge": 1.04, "centre's_neighbours": [{"atoms": "Ga2–As5", "group": "AsH₂, which leaves", "length_ang": 2.41, "bond_order": 1.01, "charge": -0.07}, {"atoms": "Ga2–O1", "group": "OH", "length_ang": 1.861, "bond_order": 0.65, "charge": -0.88, "hydrogen_bonds_accepted": 1, "angle_from_the_leaving_atom": 130}, {"atoms": "Ga2–O3", "group": "OH₂", "length_ang": 2.045, "bond_order": 0.39, "charge": -0.68, "hydrogen_bonds_accepted": 0, "angle_from_the_leaving_atom": 114}, {"atoms": "Ga2–O4", "group": "OH₂", "length_ang": 1.979, "bond_order": 0.45, "charge": -0.71, "hydrogen_bonds_accepted": 0, "angle_from_the_leaving_atom": 112}, {"atoms": "Ga2–O10", "group": "O(P)", "length_ang": 2.858, "bond_order": 0.12, "charge": -1.07, "hydrogen_bonds_accepted": 0, "angle_from_the_leaving_atom": 88}]}, {"point": "intermediate 1", "what": "an intermediate with the bond whole, and a new group other than water on the metal", "molecules": "AsGaH₇PO₆ + 3 H₂O", "free_energy_at_25_C_kJ_per_mol": {"ωB97M-V": -28.9, "PBE0-D3(BJ)": -38.3, "r²SCAN-D4": -38.0, "LC-ωPBE-D3(BJ)": -27.9, "ωB97M-V in C-PCM": -32.5}, "energy_without_thermal_terms_by_ωB97M-V_kJ_per_mol": -117.0, "centre": "Ga2", "centre's_charge": 1.06, "centre's_neighbours": [{"atoms": "Ga2–As5", "group": "AsH₂, which leaves", "length_ang": 2.41, "bond_order": 1.02, "charge": -0.07}, {"atoms": "Ga2–O3", "group": "OH", "length_ang": 1.895, "bond_order": 0.57, "charge": -0.84, "hydrogen_bonds_accepted": 2, "angle_from_the_leaving_atom": 125}, {"atoms": "Ga2–O4", "group": "OH₂", "length_ang": 1.975, "bond_order": 0.44, "charge": -0.71, "hydrogen_bonds_accepted": 0, "angle_from_the_leaving_atom": 112}, {"atoms": "Ga2–O10", "group": "O(P)", "length_ang": 1.905, "bond_order": 0.55, "charge": -0.97, "hydrogen_bonds_accepted": 0, "angle_from_the_leaving_atom": 117}]}, {"point": "saddle 2", "what": "Between the two ends of its descents, H20 moves from O6 to O12 and H24 moves from O12 to As5.", "unstable_mode_per_cm": "1025i", "that_mode_mostly_changes": ["O12–H24", "As5–H24"], "free_energy_at_25_C_kJ_per_mol": {"ωB97M-V": 41.0, "PBE0-D3(BJ)": 19.4, "r²SCAN-D4": 16.9, "LC-ωPBE-D3(BJ)": 22.2, "ωB97M-V in C-PCM": 57.3}, "energy_without_thermal_terms_by_ωB97M-V_kJ_per_mol": -31.3, "centre": "Ga2", "centre's_charge": 1.14, "centre's_neighbours": [{"atoms": "Ga2–As5", "group": "AsH₃, which leaves", "length_ang": 2.42, "bond_order": 0.84, "charge": 0.16}, {"atoms": "Ga2–O1", "group": "OH₂", "length_ang": 1.961, "bond_order": 0.45, "charge": -0.73, "hydrogen_bonds_accepted": 0, "angle_from_the_leaving_atom": 107}, {"atoms": "Ga2–O3", "group": "OH", "length_ang": 1.833, "bond_order": 0.73, "charge": -0.92, "hydrogen_bonds_accepted": 0, "angle_from_the_leaving_atom": 125}, {"atoms": "Ga2–O8", "group": "O(P)", "length_ang": 1.878, "bond_order": 0.57, "charge": -0.98, "hydrogen_bonds_accepted": 0, "angle_from_the_leaving_atom": 109}], "other_changing_bonds": [{"atoms": "As5–H24", "length_ang": 1.692, "bond_order": 0.62}, {"atoms": "O12–H24", "length_ang": 1.344, "bond_order": 0.3}]}, {"point": "intermediate 2", "what": "an intermediate with the bond whole, and a new group other than water on the metal", "molecules": "AsGaH₇PO₆ + 3 H₂O", "free_energy_at_25_C_kJ_per_mol": {"ωB97M-V": -6.4, "PBE0-D3(BJ)": -14.4, "r²SCAN-D4": -16.4, "LC-ωPBE-D3(BJ)": -21.9, "ωB97M-V in C-PCM": 10.7}, "energy_without_thermal_terms_by_ωB97M-V_kJ_per_mol": -81.7, "centre": "Ga2", "centre's_charge": 1.19, "centre's_neighbours": [{"atoms": "Ga2–As5", "group": "AsH₃, which leaves", "length_ang": 2.466, "bond_order": 0.73, "charge": 0.42}, {"atoms": "Ga2–O1", "group": "OH", "length_ang": 1.846, "bond_order": 0.68, "charge": -0.88, "hydrogen_bonds_accepted": 1, "angle_from_the_leaving_atom": 114}, {"atoms": "Ga2–O3", "group": "OH", "length_ang": 1.852, "bond_order": 0.65, "charge": -0.88, "hydrogen_bonds_accepted": 1, "angle_from_the_leaving_atom": 107}, {"atoms": "Ga2–O8", "group": "O(P)", "length_ang": 1.881, "bond_order": 0.55, "charge": -0.98, "hydrogen_bonds_accepted": 0, "angle_from_the_leaving_atom": 104}], "imaginary_modes_counted_as_real_per_cm": ["83i"]}, {"point": "saddle 3", "what": "Between the two ends of its descents, Ga2–As5 breaks.", "unstable_mode_per_cm": "56i", "that_mode_mostly_changes": ["Ga2–As5"], "free_energy_at_25_C_kJ_per_mol": {"ωB97M-V": -6.5, "PBE0-D3(BJ)": -4.1, "r²SCAN-D4": -10.9, "LC-ωPBE-D3(BJ)": -9.4, "ωB97M-V in C-PCM": -0.5}, "energy_without_thermal_terms_by_ωB97M-V_kJ_per_mol": -80.7, "note": "By ωB97M-V, with the thermal terms, it lies under a neighbouring minimum, and so is no barrier from that side.", "centre": "Ga2", "centre's_charge": 1.31, "centre's_neighbours": [{"atoms": "Ga2–As5", "group": "AsH₃, which leaves", "length_ang": 3.166, "bond_order": 0.23, "charge": 0.2}, {"atoms": "Ga2–O1", "group": "OH₂", "length_ang": 2.001, "bond_order": 0.4, "charge": -0.69, "hydrogen_bonds_accepted": 0, "angle_from_the_leaving_atom": 175}, {"atoms": "Ga2–O3", "group": "OH", "length_ang": 1.843, "bond_order": 0.65, "charge": -0.87, "hydrogen_bonds_accepted": 1, "angle_from_the_leaving_atom": 85}, {"atoms": "Ga2–O9", "group": "O(P)", "length_ang": 1.867, "bond_order": 0.54, "charge": -0.97, "hydrogen_bonds_accepted": 0, "angle_from_the_leaving_atom": 78}, {"atoms": "Ga2–O11", "group": "OH", "length_ang": 1.828, "bond_order": 0.72, "charge": -0.92, "hydrogen_bonds_accepted": 0, "angle_from_the_leaving_atom": 83}]}, {"point": "the products' complex", "molecules": "GaH₆PO₇ + AsH₃ + 2 H₂O", "free_energy_at_25_C_kJ_per_mol": {"ωB97M-V": -11.3, "PBE0-D3(BJ)": -10.0, "r²SCAN-D4": -16.2, "LC-ωPBE-D3(BJ)": -14.8, "ωB97M-V in C-PCM": -1.4}, "energy_without_thermal_terms_by_ωB97M-V_kJ_per_mol": -84.4, "centre": "Ga2", "centre's_charge": 1.38, "centre's_neighbours": [{"atoms": "Ga2–As5", "group": "AsH₃, which leaves", "length_ang": 3.778, "bond_order": 0.04, "charge": 0.12}, {"atoms": "Ga2–O1", "group": "OH₂", "length_ang": 1.959, "bond_order": 0.43, "charge": -0.69, "hydrogen_bonds_accepted": 0}, {"atoms": "Ga2–O3", "group": "OH", "length_ang": 1.839, "bond_order": 0.66, "charge": -0.88, "hydrogen_bonds_accepted": 1}, {"atoms": "Ga2–O9", "group": "O(P)", "length_ang": 1.859, "bond_order": 0.57, "charge": -0.97, "hydrogen_bonds_accepted": 0}, {"atoms": "Ga2–O11", "group": "OH", "length_ang": 1.819, "bond_order": 0.75, "charge": -0.92, "hydrogen_bonds_accepted": 0}]}], "barrier": {"at_25_C_kJ_per_mol": {"ωB97M-V": 69.9, "PBE0-D3(BJ)": 57.7, "r²SCAN-D4": 54.9, "LC-ωPBE-D3(BJ)": 50.1, "ωB97M-V in C-PCM": 89.8}, "range_over_the_methods_kJ_per_mol": 39.7, "that_range_as_percent_of_ωB97M-V's_barrier": 57, "by_ωB97M-V_it_runs": "from intermediate 1 to saddle 2", "its_parts_by_ωB97M-V_kJ_per_mol": {"energy_in_a_vacuum": 78.1, "the_continuum": 7.6, "zero_point_energy": -16.1, "thermal_enthalpy": -0.1, "minus_T_times_entropy": 0.5}, "the_same_rise_by_the_structures'_B3LYP-D4_kJ_per_mol": 63.0}, "rates": [{"celsius": 25, "barrier_by_ωB97M-V_kJ_per_mol": 69.9, "log10_of_the_rate_per_second_with_1_mol_per_L_of_etchant": {"ωB97M-V": 0.5, "PBE0-D3(BJ)": 2.7, "r²SCAN-D4": 3.2, "LC-ωPBE-D3(BJ)": 4.0, "ωB97M-V in C-PCM": -2.9}}, {"celsius": 80, "barrier_by_ωB97M-V_kJ_per_mol": 70.0, "log10_of_the_rate_per_second_with_1_mol_per_L_of_etchant": {"ωB97M-V": 2.5, "PBE0-D3(BJ)": 4.3, "r²SCAN-D4": 4.7, "LC-ωPBE-D3(BJ)": 5.4, "ωB97M-V in C-PCM": -0.4}}, {"celsius": 160, "barrier_by_ωB97M-V_kJ_per_mol": 73.9, "log10_of_the_rate_per_second_with_1_mol_per_L_of_etchant": {"ωB97M-V": 4.0, "PBE0-D3(BJ)": 6.0, "r²SCAN-D4": 6.3, "LC-ωPBE-D3(BJ)": 6.3, "ωB97M-V in C-PCM": 2.1}}], "net_reaction": {"about": "That bond's reaction with the neutral reagent, between separate molecules in the continuum with no explicit water, each at 1 mol/L but for water, which is pure. Against eight measured equilibria, ωB97M-V's net reactions are 28 kJ/mol (109%) too favourable for the four in which HF replaces a borate's OH, and 6 (47%) off on average for the rest.", "smiles": "O=P(O)(O)O + [OH][Ga]([OH])(<-[OH2])[AsH2] >> O=P(O)(O)[O][Ga]([OH])([OH])<-[OH2] + [AsH3]", "free_energy_at_25_C_kJ_per_mol": {"ωB97M-V": -39.3, "PBE0-D3(BJ)": -33.2, "r²SCAN-D4": -40.7, "LC-ωPBE-D3(BJ)": -42.1, "CCSD(T)": -36.9, "ωB97M-V in C-PCM": -44.6}, "energy_without_thermal_terms_by_ωB97M-V_kJ_per_mol": -46.7}, "other_saddles_or_held_points": {"about": "These are the structures' own B3LYP-D4 energies, with no thermal terms, above the reactants' complex. None is on the paths above.", "list": [{"between": ["intermediate 2", "an intermediate with the bond whole, and no new group other than water on the metal"], "is_a_saddle": true, "energy_kJ_per_mol": 66.1, "changing_bonds_ang": ["Ga–O 2.52"]}, {"between": ["the reactants' complex", "an intermediate with the bond whole, and no new group other than water on the metal"], "is_a_saddle": true, "energy_kJ_per_mol": 83.3, "changing_bonds_ang": ["O–H 1.55", "As–H 1.72", "O–H 1.02", "O–H 1.52", "O–H 1.03", "O–H 1.31"]}]}, "starts_in_the_search": 9834, "series": ["Ga(OH)₂(H₂O) bound to an element of group V, in which what changes is the group that leaves", "M(OH)₂(H₂O)–AsH₂, in which what changes is the element M", "Ga(OH)₂(H₂O)–AsH₂ with each etchant"], "structures_ang": {"the separate cluster": ["O 1.204 1.830 0.206", "Ga 0.105 0.478 -0.433", "O -0.895 -0.061 1.330", "O -1.271 1.436 -1.225", "As 0.986 -1.588 -1.354", "H 2.050 1.479 0.519", "H -0.441 -0.756 1.840", "H -1.039 0.674 1.952", "H -1.886 0.853 -1.692", "H 1.527 -2.030 0.004", "H -0.340 -2.316 -1.146"], "the reactants' complex": ["O -1.692 0.593 -0.975", "Ga -0.980 1.488 0.647", "O -0.934 0.022 1.795", "O 0.907 1.561 0.155", "As -2.010 3.643 0.984", "O -0.191 -1.349 -1.653", "P 0.316 -2.320 -0.598", "O -0.639 -2.272 0.665", "O 0.120 -3.824 -1.123", "O 1.761 -2.196 -0.222", "O 1.320 0.799 -2.319", "O 2.445 -0.152 1.363", "H -1.816 1.171 -1.746", "H -1.680 0.016 2.413", "H 1.092 1.346 -0.816", "H 1.496 0.924 0.687", "H -1.185 3.884 2.245", "H -3.167 3.028 1.767", "H -1.129 -0.213 -1.279", "H -0.755 -1.355 1.108", "H -0.758 -4.003 -1.501", "H 0.871 -0.074 -2.190", "H 2.251 0.591 -2.493", "H 2.139 -0.352 2.261", "H 2.219 -0.958 0.823"], "saddle 1": ["O -0.483 -1.617 0.248", "Ga 0.964 -0.734 1.015", "O 0.039 -0.463 2.819", "O 0.799 1.217 0.731", "As 3.261 -1.434 1.207", "O 0.929 1.748 -1.758", "P 0.701 0.437 -2.481", "O 1.298 0.505 -3.969", "O -0.862 0.266 -2.781", "O 1.278 -0.779 -1.825", "O -2.291 0.163 -0.478", "O -1.651 1.409 1.879", "H -0.189 -1.845 -0.651", "H -0.304 -1.281 3.216", "H 0.865 1.502 -0.254", "H -0.060 1.561 1.082", "H 3.039 -1.989 2.612", "H 2.960 -2.778 0.550", "H -0.733 0.155 2.709", "H 1.038 1.296 -4.470", "H -1.436 0.288 -1.963", "H -1.689 -0.574 -0.152", "H -3.163 -0.239 -0.607", "H -2.198 2.120 2.246", "H -2.112 1.066 1.075"], "intermediate 1": ["O -1.128 -1.938 -0.857", "Ga 1.049 0.577 1.015", "O 1.227 -0.821 -0.252", "O -0.889 0.525 1.395", "As 2.356 0.795 3.028", "O 1.779 3.291 -2.294", "P 1.003 2.167 -1.717", "O -0.513 2.315 -2.167", "O 1.509 0.771 -2.282", "O 1.025 2.065 -0.174", "O -1.705 -1.939 1.842", "O -2.114 0.571 -0.973", "H -1.072 -2.615 -1.548", "H 1.966 -1.415 -0.050", "H -1.426 0.680 0.566", "H -1.180 -0.391 1.702", "H 3.622 0.332 2.312", "H 1.995 -0.624 3.462", "H -0.198 -1.616 -0.697", "H -1.141 1.649 -1.760", "H 1.445 0.028 -1.596", "H -1.565 -2.173 0.894", "H -1.086 -2.499 2.337", "H -3.074 0.651 -1.080", "H -1.886 -0.387 -1.104"], "saddle 2": ["O 0.680 -1.932 0.188", "Ga -1.049 -1.211 -0.395", "O -1.766 -2.424 -1.567", "O 1.544 -0.105 1.850", "As -2.160 -0.367 1.582", "O 0.711 1.757 0.089", "P 0.560 1.309 -1.358", "O -0.562 0.232 -1.495", "O 0.016 2.559 -2.227", "O 1.832 0.879 -2.035", "O 2.356 -1.730 -1.798", "O -1.194 2.483 1.683", "H 1.342 -1.943 -0.582", "H -2.267 -3.114 -1.108", "H 1.305 0.639 1.235", "H 2.506 -0.058 1.954", "H -3.632 -0.622 1.424", "H -1.820 -1.283 2.723", "H 1.084 -1.319 0.884", "H -0.433 2.268 1.042", "H -0.789 2.964 -1.865", "H 2.194 -0.758 -1.965", "H 2.046 -2.185 -2.595", "H -1.723 1.253 1.801", "H -0.780 2.708 2.533"], "intermediate 2": ["O -1.922 0.324 1.285", "Ga -0.203 0.934 0.997", "O -0.028 2.444 -0.061", "O 2.188 2.179 -1.537", "As 1.061 1.371 3.068", "O 0.914 -2.525 -1.303", "P 0.821 -1.038 -1.224", "O 0.694 -0.534 0.235", "O 2.089 -0.382 -1.884", "O -0.392 -0.441 -2.047", "O -2.608 -1.129 -0.898", "O -1.470 -3.628 -0.429", "H -2.346 -2.055 -0.680", "H -0.782 2.549 -0.663", "H 1.373 2.341 -0.980", "H 2.937 2.451 -0.985", "H 2.475 1.809 2.852", "H 0.485 2.444 3.938", "H -2.516 1.018 1.610", "H -0.589 -3.332 -0.765", "H -1.757 -4.321 -1.044", "H -2.472 -0.616 -0.059", "H -1.305 -0.690 -1.657", "H 1.186 0.197 3.987", "H 2.166 0.628 -1.755"], "saddle 3": ["O -1.384 -2.007 -0.321", "Ga 0.490 -1.311 -0.427", "O 0.195 -0.309 -1.946", "O -2.856 0.054 0.351", "As 3.355 0.035 -0.459", "O 0.239 2.054 0.844", "P 0.189 0.891 1.919", "O -1.317 0.789 2.421", "O 0.525 -0.445 1.226", "O 1.071 1.226 3.061", "O 1.467 -2.855 -0.401", "O -1.380 1.659 -1.199", "H -2.045 -1.292 -0.058", "H 1.027 0.062 -2.279", "H -1.970 0.501 1.722", "H -2.533 0.727 -0.302", "H 3.425 1.550 -0.366", "H 4.577 -0.097 -1.354", "H -1.495 -2.737 0.311", "H -0.390 1.970 0.063", "H -0.811 0.955 -1.633", "H 0.890 -3.630 -0.476", "H -3.825 0.069 0.329", "H 4.117 -0.202 0.835", "H -1.561 2.342 -1.862"], "the products' complex": ["O -1.632 -1.995 -0.116", "Ga 0.256 -1.504 -0.294", "O 0.198 -0.570 -1.877", "O -2.899 0.214 0.334", "As 3.453 0.437 -0.827", "O 0.247 2.013 0.810", "P 0.234 0.859 1.892", "O -1.265 0.721 2.403", "O 0.621 -0.470 1.207", "O 1.113 1.220 3.028", "O 1.261 -3.007 -0.094", "O -1.269 1.553 -1.300", "H -2.236 -1.198 0.064", "H 1.085 -0.213 -2.063", "H -1.943 0.534 1.696", "H -2.504 0.809 -0.356", "H 3.394 1.497 0.264", "H 4.893 0.770 -1.205", "H -1.817 -2.660 0.570", "H -0.334 1.886 -0.002", "H -0.742 0.788 -1.676", "H 1.265 -3.550 -0.897", "H -3.862 0.323 0.304", "H 3.863 -0.666 0.140", "H -1.378 2.210 -2.004"]}, "run_times": ["search by a learned potential (OrbMol-v2) plus a model of solvation (25 atoms): 487 s on 32 vCPUs (AMD EPYC).", "convergence of saddles, with the descents to their ends, by B3LYP-D4 in C-PCM water, in PySCF, 5 runs (25 atoms): 721 to 937 s each on 16 vCPUs (AMD EPYC, Intel Xeon).", "relaxation of the lowest candidates by B3LYP-D4 in C-PCM water, in PySCF, 5 runs (25 atoms): 191 to 775 s each on 16 vCPUs (AMD EPYC).", "search by a learned potential (OrbMol-v2) plus a model of solvation, 6 runs (11 to 25 atoms): 94 to 1,328 s each on 16 vCPUs (AMD EPYC).", "vibrations by B3LYP-D4 in C-PCM water, in PySCF, 7 runs (25 atoms): 657 to 1,010 s each on 32 vCPUs (AMD EPYC, Intel Xeon).", "def2-TZVPD single points in PySCF, in four functionals in SMD water, and in ωB97M-V also in C-PCM and a vacuum, 9 runs (25 atoms): 584 to 959 s each on 8 vCPUs (AMD EPYC, Intel Xeon).", "relaxation of the lowest candidates by B3LYP-D4 in C-PCM water, in PySCF, 5 runs (4 to 14 atoms): 17 to 180 s each on 4 vCPUs (AMD EPYC).", "vibrations by B3LYP-D4 in C-PCM water, in PySCF, 3 runs (4 to 11 atoms): 12 to 272 s each on 4 vCPUs (AMD EPYC).", "vibrations by B3LYP-D4 in C-PCM water, in PySCF, 3 runs (14 to 15 atoms): 88 to 239 s each on 16 vCPUs (AMD EPYC).", "def2-TZVPD single points in PySCF, in four functionals in SMD water, and in ωB97M-V also in C-PCM and a vacuum, 6 runs (4 to 15 atoms): 29 to 288 s each on 4 vCPUs (AMD EPYC, Intel Xeon).", "search by a learned potential (OrbMol-v2) plus a model of solvation, 2 runs (4 to 8 atoms): 15 to 161 s each on 4 vCPUs (AMD EPYC).", "relaxation of the lowest candidates by B3LYP-D4 in C-PCM water, in PySCF (15 atoms): 332 s on 8 vCPUs (AMD EPYC)."]}